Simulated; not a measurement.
{"material": "Sn(100) on W-ended WC(0001) (tungsten carbide structure)", "family": "metal films on conducting carbides and nitrides", "design": {"metal": "Sn(100)", "substrate": "WC(0001):W"}, "interface": "Sn(100) on W-ended WC(0001) (tungsten carbide structure)", "metal_structure": "β-tin", "model": "A clean film on a clean face, at 0 K. It is strained to a common cell with at least six of its atoms to a layer, and never to a smaller one or a multiple of that, even where the two lattices match, so it usually meets the face at many different sites. The work of adhesion is the work to part them, or twice the metal's surface energy if that is less. The contact angle follows from it by the Young–Dupré equation.", "method": "r²SCAN+rVV10 with PAW at 450 eV, in the DFT code. The learned potential PET-MAD searched for the face's reconstruction and the film's placing, and DFT relaxed the lowest that it found, with the ceramic's lower half held and the film's outer layers rigid. There is no dipole correction. Each material's crystal and surface energy, and an insulator's band edges, were calculated once beforehand, and aren't among this design's timed runs.", "check_against_measurements": {"summary": "The work of adhesion was compared with published wetting, mostly read at second hand (Samsonov 1980, Xiao 1996, Nicholas 1998, Frage 2002, and others). Nearly all is of liquid drops, whose works were divided by 0.78, the median ratio of the liquids' measured tensions to the calculated surface energies. Only six pairs on these crystals were scored, too few for a verdict. Changes between Ag, Cu, Co and Ni on TiN were 0.89 J/m² off, against 1.68 for predicting none. The one change of substrate was 2.7 J/m² off, against a single doubtful angle for Co on ZrN, so the least change is supported only for a change of metal. On TiN and TiC, Ag, Cu, Co and Sn came out 0.5 to 1.2 J/m² too high. Pairs that reacted in the laboratory or were disputed were left out, though some are allowed here, such as Co on TiC. The angle was not scored, and the height is unchecked. Those six are all on the rock salt structure. Two that were found later, Cu on Mo₂C and Ag on Ti₂SnC, were missed by 0.1 and 0.2 J/m². The second was calculated to wet fully, so its value is just twice silver's surface energy. The other structures are unchecked, as are films of Sb, Bi and compounds.", "properties": {"work of adhesion": {"bar": "missed, with an error in a change of 1.30 J/m² where at most 0.45 was allowed, on 4 independent changes where 8 were needed", "least_change_taken_as_resolved": "1.5 J/m²"}}}, "known_limit": "The work to part is the strained film's, while the metal's surface energy is the unstrained one. The contact angle, the cap on the work of adhesion and any interface energy therefore mix the two, and may be biased where the strain changes the film's area by over 5%, as it does in this cell. The size of that bias wasn't calculated.", "caution": "Some of these results are doubtful; see the notes after them.", "work_of_adhesion_J_per_m2": 1.19, "work_to_part_J_per_m2": 3.09, "work_to_part_before_sides_relax_J_per_m2": 3.32, "work_to_part_by_PET_MAD_J_per_m2": 2.83, "contact_angle_degrees": 0, "metal_surface_energy_J_per_m2": 0.59, "ceramic_surface_energy_mean_of_both_faces_J_per_m2": 5.39, "first_layer_above_highest_ceramic_atom_angstrom": 2.38, "first_layer_to_nearest_ceramic_atom": {"Sn–W": {"least_angstrom": 2.81, "mean_angstrom": 2.85}, "Sn–C": {"least_angstrom": 3.77, "mean_angstrom": 3.91}}, "area_angstrom2": 87.8, "film_principal_strains": [-0.0092, -0.0426], "angle_as_laid_between_film_shortest_in_plane_bond_and_face_shortest_repeat_degrees": 14.6, "k_mesh": [4, 2, 1], "structure_relaxed_by_PET_MAD": {"cell_angstrom": [[-2.907, 5.035, 0.0], [-13.08, -7.552, 0.0], [0.0, 0.0, 29.286]], "elements": ["W", "W", "W", "W", "W", "W", "W", "W", "W", "W", "W", "W", "C", "C", "C", "C", "C", "C", "C", "C", "C", "C", "C", "C", "W", "W", "W", "W", "W", "W", "W", "W", "W", "W", "W", "W", "C", "C", "C", "C", "C", "C", "C", "C", "C", "C", "C", "C", "W", "W", "W", "W", "W", "W", "W", "W", "W", "W", "W", "W", "C", "C", "C", "C", "C", "C", "C", "C", "C", "C", "C", "C", "Sn", "Sn", "Sn", "Sn", "Sn", "Sn", "Sn", "Sn", "Sn", "Sn", "Sn", "Sn", "Sn", "Sn", "Sn", "Sn", "Sn", "Sn", "Sn", "Sn", "Sn", "Sn", "Sn", "Sn", "Sn", "Sn", "Sn", "Sn", "Sn", "Sn", "Sn", "Sn", "Sn", "Sn", "Sn", "Sn", "Sn", "Sn", "Sn", "Sn"], "positions_angstrom": [[-13.084, -2.503, 12.284], [-11.646, -5.046, 12.322], [-10.166, -2.523, 12.33], [-8.736, -0.013, 12.275], [-8.712, -5.032, 12.33], [-7.274, -2.526, 12.274], [-5.819, -0.006, 12.332], [-4.333, 2.536, 12.323], [-4.356, -2.525, 12.332], [-2.89, 0.021, 12.29], [-1.43, 2.51, 12.269], [0.01, -0.008, 12.267], [-13.078, -4.192, 10.9], [-11.632, -6.708, 10.897], [-10.178, -4.2, 10.927], [-8.725, -1.682, 10.907], [-11.63, -1.682, 10.926], [-7.27, -4.197, 10.904], [-5.799, -1.675, 10.919], [-4.364, 0.841, 10.924], [-7.257, 0.842, 10.919], [-2.908, -1.676, 10.927], [-1.454, 0.834, 10.889], [-2.909, 3.348, 10.889], [-13.079, -2.515, 9.467], [-11.625, -5.032, 9.47], [-10.176, -2.519, 9.476], [-8.719, 0.0, 9.468], [-8.722, -5.036, 9.476], [-7.265, -2.517, 9.468], [-5.811, 0.002, 9.477], [-4.362, 2.516, 9.472], [-4.357, -2.516, 9.478], [-2.91, -0.001, 9.469], [-1.453, 2.517, 9.459], [-0.0, -0.001, 9.458], [-13.08, -4.196, 8.089], [-11.627, -6.713, 8.089], [-10.173, -4.196, 8.089], [-8.72, -1.678, 8.089], [-11.627, -1.678, 8.089], [-7.267, -4.196, 8.089], [-5.813, -1.678, 8.089], [-4.36, 0.839, 8.089], [-7.267, 0.839, 8.089], [-2.907, -1.678, 8.089], [-1.453, 0.839, 8.089], [-2.907, 3.356, 8.089], [-13.083, -2.516, 6.59], [-11.63, -5.033, 6.59], [-10.177, -2.516, 6.59], [-8.723, 0.001, 6.59], [-8.723, -5.033, 6.59], [-7.27, -2.516, 6.59], [-5.817, 0.001, 6.59], [-4.363, 2.518, 6.59], [-4.363, -2.516, 6.59], [-2.91, 0.001, 6.59], [-1.456, 2.518, 6.59], [-0.003, 0.001, 6.59], [-13.087, -4.195, 5.5], [-11.633, -6.712, 5.5], [-10.18, -4.195, 5.5], [-8.727, -1.677, 5.5], [-11.633, -1.677, 5.5], [-7.273, -4.195, 5.5], [-5.82, -1.677, 5.5], [-4.367, 0.84, 5.5], [-7.273, 0.84, 5.5], [-2.913, -1.677, 5.5], [-1.46, 0.84, 5.5], [-2.913, 3.357, 5.5], [-13.196, -0.847, 14.74], [-16.335, -1.122, 14.673], [-18.739, -4.02, 14.719], [-21.892, -4.32, 14.715], [-24.511, -5.832, 14.735], [-11.902, -3.408, 14.723], [-15.602, -4.052, 14.667], [-17.357, -6.626, 14.725], [-20.495, -6.859, 14.718], [-23.107, -8.397, 14.74], [-10.097, -1.215, 17.783], [-12.468, -3.207, 17.742], [-15.35, -4.261, 17.688], [-17.713, -6.213, 17.803], [-20.565, -7.211, 17.773], [-13.379, -0.376, 17.799], [-16.269, -1.433, 17.663], [-18.629, -3.387, 17.754], [-21.536, -4.439, 17.78], [-24.161, -5.958, 17.772], [-13.46, -0.04, 20.853], [-16.076, -1.55, 20.853], [-18.692, -3.061, 20.853], [-21.308, -4.571, 20.853], [-23.924, -6.081, 20.853], [-12.66, -2.935, 20.853], [-15.276, -4.445, 20.853], [-17.892, -5.956, 20.853], [-20.508, -7.466, 20.853], [-23.124, -8.976, 20.853], [-10.698, -1.802, 23.786], [-13.314, -3.312, 23.786], [-15.93, -4.823, 23.786], [-18.546, -6.333, 23.786], [-21.162, -7.844, 23.786], [-12.806, 0.338, 23.786], [-15.422, -1.173, 23.786], [-18.038, -2.683, 23.786], [-20.654, -4.193, 23.786], [-23.27, -5.704, 23.786]]}, "structure_relaxed_by_DFT": {"cell_angstrom": [[-2.907, 5.035, 0.0], [-13.08, -7.552, 0.0], [0.0, 0.0, 29.286]], "elements": ["W", "W", "W", "W", "W", "W", "W", "W", "W", "W", "W", "W", "C", "C", "C", "C", "C", "C", "C", "C", "C", "C", "C", "C", "W", "W", "W", "W", "W", "W", "W", "W", "W", "W", "W", "W", "C", "C", "C", "C", "C", "C", "C", "C", "C", "C", "C", "C", "W", "W", "W", "W", "W", "W", "W", "W", "W", "W", "W", "W", "C", "C", "C", "C", "C", "C", "C", "C", "C", "C", "C", "C", "Sn", "Sn", "Sn", "Sn", "Sn", "Sn", "Sn", "Sn", "Sn", "Sn", "Sn", "Sn", "Sn", "Sn", "Sn", "Sn", "Sn", "Sn", "Sn", "Sn", "Sn", "Sn", "Sn", "Sn", "Sn", "Sn", "Sn", "Sn", "Sn", "Sn", "Sn", "Sn", "Sn", "Sn", "Sn", "Sn", "Sn", "Sn", "Sn", "Sn"], "positions_angstrom": [[-13.082, -2.502, 12.276], [-11.641, -5.037, 12.288], [-10.166, -2.525, 12.312], [-8.74, -0.013, 12.269], [-8.715, -5.03, 12.308], [-7.262, -2.513, 12.271], [-5.812, -0.001, 12.309], [-4.347, 2.535, 12.294], [-4.345, -2.522, 12.312], [-2.901, 0.02, 12.277], [-1.443, 2.511, 12.262], [-0.004, -0.002, 12.262], [-13.083, -4.19, 10.914], [-11.633, -6.709, 10.913], [-10.178, -4.201, 10.934], [-8.723, -1.685, 10.924], [-11.632, -1.683, 10.936], [-7.27, -4.192, 10.922], [-5.802, -1.679, 10.933], [-4.365, 0.843, 10.93], [-7.268, 0.837, 10.937], [-2.908, -1.671, 10.932], [-1.453, 0.839, 10.903], [-2.905, 3.354, 10.909], [-13.081, -2.516, 9.461], [-11.627, -5.033, 9.464], [-10.174, -2.518, 9.47], [-8.721, -0.001, 9.462], [-8.721, -5.035, 9.47], [-7.266, -2.517, 9.461], [-5.812, 0.002, 9.471], [-4.362, 2.518, 9.465], [-4.357, -2.516, 9.471], [-2.908, 0.001, 9.461], [-1.454, 2.518, 9.456], [-0.001, 0.0, 9.456], [-13.08, -4.196, 8.089], [-11.627, -6.713, 8.089], [-10.173, -4.196, 8.089], [-8.72, -1.678, 8.089], [-11.627, -1.678, 8.089], [-7.267, -4.196, 8.089], [-5.813, -1.678, 8.089], [-4.36, 0.839, 8.089], [-7.267, 0.839, 8.089], [-2.907, -1.678, 8.089], [-1.453, 0.839, 8.089], [-2.907, 3.356, 8.089], [-13.083, -2.516, 6.59], [-11.63, -5.033, 6.59], [-10.177, -2.516, 6.59], [-8.723, 0.001, 6.59], [-8.723, -5.033, 6.59], [-7.27, -2.516, 6.59], [-5.817, 0.001, 6.59], [-4.363, 2.518, 6.59], [-4.363, -2.516, 6.59], [-2.91, 0.001, 6.59], [-1.456, 2.518, 6.59], [-0.003, 0.001, 6.59], [-13.087, -4.195, 5.5], [-11.633, -6.712, 5.5], [-10.18, -4.195, 5.5], [-8.727, -1.677, 5.5], [-11.633, -1.677, 5.5], [-7.273, -4.195, 5.5], [-5.82, -1.677, 5.5], [-4.367, 0.84, 5.5], [-7.273, 0.84, 5.5], [-2.913, -1.677, 5.5], [-1.46, 0.84, 5.5], [-2.913, 3.357, 5.5], [-13.255, -0.876, 14.688], [-16.4, -1.137, 14.67], [-18.655, -3.942, 14.712], [-21.833, -4.317, 14.708], [-24.494, -5.838, 14.7], [-11.961, -3.448, 14.707], [-15.535, -3.995, 14.665], [-17.334, -6.582, 14.698], [-20.511, -6.898, 14.698], [-23.152, -8.425, 14.709], [-10.096, -1.204, 17.707], [-12.444, -3.222, 17.717], [-15.348, -4.269, 17.678], [-17.692, -6.256, 17.716], [-20.575, -7.238, 17.717], [-13.358, -0.401, 17.718], [-16.252, -1.434, 17.678], [-18.611, -3.425, 17.72], [-21.532, -4.448, 17.703], [-24.143, -5.945, 17.722], [-13.468, -0.062, 20.817], [-16.084, -1.573, 20.817], [-18.7, -3.083, 20.817], [-21.316, -4.594, 20.817], [-23.932, -6.104, 20.817], [-12.669, -2.957, 20.817], [-15.285, -4.468, 20.817], [-17.901, -5.978, 20.817], [-20.517, -7.488, 20.817], [-23.133, -8.999, 20.817], [-10.707, -1.824, 23.75], [-13.323, -3.335, 23.75], [-15.939, -4.845, 23.75], [-18.555, -6.356, 23.75], [-21.171, -7.866, 23.75], [-12.814, 0.315, 23.75], [-15.43, -1.195, 23.75], [-18.046, -2.706, 23.75], [-20.662, -4.216, 23.75], [-23.278, -5.726, 23.75]]}, "work_of_adhesion_is_capped": "The calculated work to part is larger than the metal's own work of cohesion, so the work of adhesion is the latter. The work to part is the interface's, and a margin of under about 0.1 J/m² doesn't settle which would break first.", "notes_on_the_results": {"warnings": ["The first layer's atoms have moved sideways against one another by 0.7 Å in rms, so that layer has turned or rearranged under the rest of the film, and the results are for that structure. In PET-MAD this placing takes 2.83 J/m² to part, against a median of 2.83 for all 16."]}, "run_times": ["search of a film's placings with PET-MAD (112 atoms): 94 s on 16 vCPUs (AMD EPYC).", "r²SCAN+rVV10 relaxation of a slab, 5 runs (40 to 112 atoms): 45 to 340 s each on 16 vCPUs (AMD EPYC)."]}